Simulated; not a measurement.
{"material": "amorphous SiO₂/largely crystalline HfO₂ with an oxide layer of 75% V and 25% Sc", "family": "dipole layers between amorphous silica and largely crystalline hafnia", "design": {"dopant": "V", "codopant": "Sc", "share": 25}, "added_cations_1e14_per_cm2": {"Sc": 1.81, "V": 5.44}, "method": "Learned potentials made this structure. NEP89 quenched the two films, and PET-MAD relaxed them, and then, with every mass set to 25 u, melted the middle of the stack at 5000 K, held it at 3200 K for 4.5 ps, cooled it to 1400 K in 9 ps and then to 100 K, and relaxed it. r²SCAN at 500 eV (PAW, Γ point, dipole correction) then relaxed it for up to 12 steps, towards 0.12 eV/Å. Atoms tagged 0 stayed where the potentials put them, and those tagged 2 moved as one body. The undoped stacks' and crystalline oxides' values were calculated beforehand in the DFT code, with the same PAW files. A threshold shift is the vacuum step of a blank, which is the same stack with a layer of HfO₂, less this stack's.", "check_against_measurements": "This method missed its check: for six elements, differences between mean shifts were 0.32 V off, where 0.25 was allowed and predicting no change gives 0.44. That supports a large change's direction, and not its size. The other quantities are unchecked. Measured with Sc alone, in other stacks: −0.05 V for a whole film of its oxide, with fixed charge taken out (Adachi et al., ECS Transactions 11(4), 157, 2007). No measured shift was compared for V.", "limits": "There is no silicon channel, gate metal or fixed charge, and the layer was put at the interface by hand. The potentials have no explicit long-range electrostatics. PET-MAD's energies favour large dipoles more than r²SCAN's do, so it probably exaggerates differences between layers. The slab's free faces can set its gap. The melt's height is fixed by an assumed volume for each oxide, which the added thickness mostly repeats.", "note": "This is one small glass. Its step scatters from glass to glass by 0.6 to 1.2 V, depending on the layer, so only the mean of many is a prediction. A state's shares are as the DFT code divides it among the atoms, and another division would give other shares.", "zero_of_the_shifts": "The blank only adds HfO₂ to HfO₂, which should shift nothing, yet its vacuum step lies 0.26 ± 0.05 V from that of the stack with no layer, for an unknown cause. So the zero of these shifts is unsure by about that much, and those from the blank were mostly more negative than the measured ones. This layer's mean shift is negative from the blank and positive from the stack with no layer, so the calculation doesn't show which way it moves a threshold.", "threshold_shift_of_all_cells_V": {"mean": -0.127, "standard_error": 0.072, "cells": 121, "mean_from_the_stack_with_no_layer": 0.141}, "r2SCAN": {"vacuum_step_hafnia_less_silica_eV": -2.598, "slab_gap_eV": 1.5, "highest_filled_state_shares": {"Si": 0.03, "O": 0.96, "Hf": 0.0, "Sc": 0.0, "V": 0.0}, "lowest_empty_state_shares": {"Si": 0.0, "O": 0.23, "Hf": 0.03, "Sc": 0.0, "V": 0.74}, "threshold_shift_V": 1.054, "largest_force_left_eV_per_angstrom": 0.074, "dopants": {"Sc": {"effective_coordination_number": 4.5, "oxygen_bond_angstrom": 2.042, "share_of_its_oxygens_on_Si": 0.22, "share_of_its_oxygens_on_Hf": 0.44}, "V": {"effective_coordination_number": 4.1, "oxygen_bond_angstrom": 1.744, "share_of_its_oxygens_on_Si": 0.0, "share_of_its_oxygens_on_Hf": 0.5}}, "Si_O_Si_bridges": 48, "oxygens_on_one_Si": 1, "O_O_bonds": 0}, "structure_from_the_learned_potentials": {"cell_angstrom": [10.5, 10.5, 30.0], "elements": "Si O Si Si Si O O O O Si O O Si O O O O O Si O O Si O O Si Si O Si O Si O O O O Si O O Si O Si O O O Si Si O Si Si Si O Si O O O Si O O O O O O O O Si O O O O O Si O O Hf O Hf O O O O O O Hf O O O Hf Hf O Hf O O Hf Hf Hf O O Hf O Hf O O Hf Hf Hf O Hf O O O Hf O O Hf Hf Hf O O O O O O Hf O O Hf O O O O O O O O O O Hf O O Hf Hf O O O O O O O O O Sc V Sc O V O V O V V O O O V O O O O O O O", "tags": "00001001110001000001110011011001110110111000011011000011100110111100100022121212221221212222211121112112212222112212212112211122222111111211111111111111111111111111111111", "positions_angstrom": [[8.664, 9.329, 6.421], [10.185, 8.838, 6.36], [7.684, 6.596, 6.274], [7.259, 2.282, 8.7], [7.826, 8.867, 11.807], [2.057, 10.131, 6.342], [5.978, 1.662, 7.907], [2.627, 5.57, 11.457], [4.427, 7.392, 12.098], [2.785, 2.37, 9.268], [9.453, 3.037, 5.428], [3.985, 9.291, 7.818], [4.941, 5.082, 6.448], [10.171, 10.383, 9.636], [10.035, 4.465, 7.677], [1.264, 8.725, 8.406], [8.048, 9.364, 7.941], [1.68, 3.224, 8.474], [7.469, 8.053, 8.741], [3.677, 9.77, 12.802], [3.571, 7.298, 9.639], [2.013, 9.9, 12.832], [6.226, 5.941, 5.931], [8.746, 0.332, 5.811], [5.252, 4.35, 9.364], [3.91, 6.388, 10.954], [8.416, 2.32, 7.585], [9.175, 0.751, 10.591], [4.157, 3.176, 9.493], [5.539, 1.998, 6.361], [4.389, 0.881, 6.09], [0.228, 6.074, 12.476], [0.06, 7.928, 10.625], [7.864, 1.376, 9.878], [3.386, 0.126, 7.132], [2.212, 1.982, 10.702], [0.488, 4.897, 10.126], [2.026, 5.938, 6.295], [8.582, 10.296, 11.749], [4.803, 8.974, 11.971], [6.744, 3.704, 9.293], [6.88, 1.986, 5.438], [7.811, 8.13, 5.673], [4.512, 8.522, 9.119], [0.859, 4.606, 8.591], [10.063, 1.935, 11.232], [1.066, 2.087, 11.827], [1.22, 8.806, 6.785], [1.115, 5.03, 11.622], [5.108, 5.341, 10.624], [9.922, 4.499, 6.048], [8.8, 5.603, 5.652], [1.813, 5.718, 7.896], [5.887, 7.891, 8.6], [10.374, 7.624, 12.206], [1.13, 3.611, 12.402], [6.359, 9.084, 12.461], [4.932, 5.23, 8.051], [3.539, 5.602, 5.829], [1.83, 9.685, 11.066], [1.726, 1.701, 17.154], [0.9, 5.006, 5.531], [4.797, 9.464, 10.408], [0.79, 9.21, 9.91], [7.76, 8.198, 10.316], [8.839, 7.913, 12.66], [4.967, 3.49, 6.137], [1.839, 7.519, 6.042], [0.916, 8.544, 13.133], [8.409, 1.913, 6.014], [7.998, 6.759, 7.889], [3.024, 1.074, 8.375], [6.255, 5.226, 23.047], [7.367, 3.476, 22.756], [4.56, 10.495, 20.405], [10.088, 10.474, 22.559], [6.03, 4.159, 15.611], [7.697, 1.727, 24.57], [7.562, 10.477, 15.343], [4.888, 1.723, 24.522], [10.087, 3.469, 22.554], [3.591, 10.473, 24.145], [1.9, 6.291, 15.006], [2.118, 10.472, 22.753], [7.368, 10.478, 22.757], [2.001, 8.72, 19.101], [1.003, 1.723, 23.036], [8.7, 5.303, 20.312], [1.005, 8.723, 23.038], [2.446, 8.724, 24.568], [2.446, 1.726, 24.561], [8.843, 3.473, 24.143], [1.005, 5.222, 23.036], [9.651, 3.401, 20.444], [0.674, 1.761, 20.922], [8.632, 1.607, 20.751], [6.256, 8.727, 23.045], [6.947, 1.816, 17.47], [9.878, 7.02, 20.454], [9.191, 3.741, 16.727], [4.839, 10.476, 22.562], [4.611, 7.017, 20.453], [7.036, 5.143, 19.087], [8.842, 10.476, 24.145], [7.699, 5.224, 24.572], [1.911, 1.67, 19.248], [10.14, 1.724, 24.515], [4.889, 5.225, 24.521], [2.117, 6.973, 22.754], [6.252, 1.726, 23.046], [2.093, 9.896, 14.689], [5.447, 3.903, 18.659], [3.591, 6.972, 24.146], [3.589, 3.473, 24.145], [9.85, 10.42, 20.488], [10.086, 6.972, 22.555], [4.889, 8.723, 24.518], [3.451, 8.788, 20.583], [2.446, 5.223, 24.567], [1.293, 5.056, 17.368], [3.474, 1.699, 20.677], [8.845, 6.974, 24.146], [7.699, 8.73, 24.572], [5.997, 10.486, 19.002], [4.461, 3.548, 20.435], [3.462, 5.291, 20.783], [4.838, 6.974, 22.562], [10.141, 5.222, 24.511], [4.838, 3.474, 22.563], [2.118, 3.475, 22.75], [10.141, 8.719, 24.514], [8.754, 7.358, 18.649], [0.715, 8.715, 20.936], [5.955, 8.758, 20.907], [5.985, 5.153, 20.886], [7.18, 8.801, 19.208], [2.054, 8.829, 17.039], [7.367, 6.977, 22.762], [2.792, 0.212, 16.43], [2.031, 5.396, 19.268], [0.707, 10.404, 19.05], [8.651, 8.723, 20.661], [0.847, 3.427, 15.376], [3.271, 6.955, 18.89], [3.446, 4.178, 16.047], [4.408, 1.226, 16.226], [9.779, 1.268, 16.441], [2.862, 3.507, 19.057], [0.762, 7.054, 19.038], [4.952, 3.002, 16.803], [0.047, 2.771, 16.834], [1.179, 8.131, 15.333], [6.055, 1.796, 20.685], [1.924, 4.793, 15.826], [8.138, 5.279, 14.372], [7.984, 1.313, 16.047], [7.263, 8.483, 17.032], [8.416, 7.29, 16.952], [7.309, 1.492, 19.317], [0.677, 5.128, 20.82], [3.226, 0.055, 18.684], [0.191, 2.958, 18.729], [7.71, 4.327, 15.55], [7.929, 3.229, 19.221], [8.395, 0.107, 18.915], [7.878, 2.563, 14.888], [9.763, 7.673, 16.006], [1.378, 0.929, 12.901], [7.644, 5.656, 17.044], [6.107, 7.004, 19.061]]}, "structure_after_r2SCAN": {"cell_angstrom": [10.5, 10.5, 30.0], "elements": "Si O Si Si Si O O O O Si O O Si O O O O O Si O O Si O O Si Si O Si O Si O O O O Si O O Si O Si O O O Si Si O Si Si Si O Si O O O Si O O O O O O O O Si O O O O O Si O O Hf O Hf O O O O O O Hf O O O Hf Hf O Hf O O Hf Hf Hf O O Hf O Hf O O Hf Hf Hf O Hf O O O Hf O O Hf Hf Hf O O O O O O Hf O O Hf O O O O O O O O O O Hf O O Hf Hf O O O O O O O O O Sc V Sc O V O V O V V O O O V O O O O O O O", "tags": "00001001110001000001110011011001110110111000011011000011100110111100100022121212221221212222211121112112212222112212212112211122222111111211111111111111111111111111111111", "positions_angstrom": [[8.664, 9.329, 6.421], [10.185, 8.838, 6.36], [7.684, 6.596, 6.274], [7.259, 2.282, 8.7], [7.833, 8.881, 11.795], [2.057, 10.131, 6.342], [5.978, 1.662, 7.907], [2.62, 5.604, 11.469], [4.428, 7.421, 12.095], [2.792, 2.373, 9.258], [9.453, 3.037, 5.428], [3.985, 9.291, 7.818], [4.941, 5.082, 6.448], [10.17, 10.397, 9.628], [10.035, 4.465, 7.677], [1.264, 8.725, 8.406], [8.048, 9.364, 7.941], [1.68, 3.224, 8.474], [7.469, 8.053, 8.741], [3.697, 9.831, 12.723], [3.563, 7.312, 9.65], [2.023, 9.891, 12.727], [6.226, 5.941, 5.931], [8.746, 0.332, 5.811], [5.253, 4.353, 9.363], [3.915, 6.4, 10.956], [8.416, 2.32, 7.585], [9.174, 0.764, 10.58], [4.156, 3.182, 9.502], [5.539, 1.998, 6.361], [4.389, 0.881, 6.09], [0.2, 6.058, 12.45], [0.028, 7.925, 10.58], [7.854, 1.372, 9.881], [3.386, 0.126, 7.132], [2.216, 1.968, 10.691], [0.487, 4.897, 10.124], [2.026, 5.938, 6.295], [8.609, 10.297, 11.745], [4.826, 8.998, 11.94], [6.745, 3.705, 9.294], [6.88, 1.986, 5.438], [7.811, 8.13, 5.673], [4.512, 8.522, 9.119], [0.859, 4.606, 8.591], [10.058, 1.956, 11.216], [1.065, 2.088, 11.801], [1.22, 8.806, 6.785], [1.12, 5.03, 11.606], [5.103, 5.347, 10.628], [9.922, 4.499, 6.048], [8.8, 5.603, 5.652], [1.813, 5.718, 7.896], [5.887, 7.891, 8.6], [10.343, 7.599, 12.149], [1.158, 3.611, 12.381], [6.369, 9.1, 12.456], [4.932, 5.23, 8.051], [3.539, 5.602, 5.829], [1.841, 9.666, 11.01], [1.951, 1.507, 16.892], [0.9, 5.006, 5.531], [4.824, 9.477, 10.386], [0.77, 9.208, 9.88], [7.757, 8.206, 10.315], [8.829, 7.905, 12.645], [4.967, 3.49, 6.137], [1.839, 7.519, 6.042], [0.932, 8.499, 13.033], [8.409, 1.913, 6.014], [7.998, 6.759, 7.889], [3.024, 1.074, 8.375], [6.404, 4.972, 22.724], [7.515, 3.222, 22.434], [4.736, 10.249, 20.093], [10.236, 10.219, 22.236], [6.26, 3.934, 15.282], [7.846, 1.472, 24.248], [7.881, 10.267, 15.02], [5.037, 1.469, 24.2], [10.236, 3.214, 22.232], [3.739, 10.219, 23.823], [2.081, 6.096, 14.772], [2.267, 10.218, 22.431], [7.517, 10.224, 22.434], [2.182, 8.46, 18.803], [1.152, 1.469, 22.713], [8.864, 5.078, 19.951], [1.154, 8.469, 22.716], [2.595, 8.47, 24.246], [2.594, 1.472, 24.239], [8.991, 3.219, 23.821], [1.153, 4.968, 22.714], [9.798, 3.16, 20.126], [0.818, 1.502, 20.614], [8.778, 1.338, 20.416], [6.404, 8.473, 22.722], [7.181, 1.566, 17.157], [10.042, 6.773, 20.122], [9.392, 3.514, 16.405], [4.988, 10.222, 22.24], [4.789, 6.761, 20.129], [7.19, 4.867, 18.75], [8.991, 10.221, 23.823], [7.848, 4.97, 24.25], [2.083, 1.432, 18.973], [10.289, 1.47, 24.192], [5.038, 4.97, 24.199], [2.266, 6.719, 22.432], [6.401, 1.472, 22.723], [2.138, 9.792, 14.546], [5.612, 3.632, 18.331], [3.74, 6.718, 23.824], [3.737, 3.219, 23.823], [10.02, 10.163, 20.158], [10.234, 6.718, 22.232], [5.037, 8.469, 24.196], [3.628, 8.532, 20.277], [2.594, 4.969, 24.245], [1.442, 4.74, 17.088], [3.638, 1.445, 20.405], [8.993, 6.719, 23.824], [7.847, 8.475, 24.25], [6.191, 10.247, 18.692], [4.628, 3.291, 20.122], [3.63, 5.043, 20.487], [4.986, 6.719, 22.239], [10.289, 4.967, 24.189], [4.986, 3.219, 22.241], [2.266, 3.221, 22.428], [10.289, 8.464, 24.192], [8.971, 7.175, 18.295], [0.874, 8.465, 20.615], [6.12, 8.512, 20.578], [6.151, 4.888, 20.562], [7.359, 8.547, 18.881], [2.282, 8.575, 16.772], [7.516, 6.723, 22.44], [3.009, -0.006, 16.207], [2.206, 5.142, 18.977], [0.895, 10.155, 18.734], [8.812, 8.465, 20.352], [1.094, 3.208, 15.08], [3.458, 6.686, 18.58], [3.67, 4.012, 15.797], [4.617, 1.001, 15.917], [10.032, 1.067, 16.157], [3.032, 3.258, 18.786], [0.947, 6.8, 18.726], [5.16, 2.775, 16.457], [0.291, 2.595, 16.543], [1.33, 7.951, 15.093], [6.215, 1.554, 20.354], [2.139, 4.586, 15.546], [8.368, 5.104, 14.084], [8.269, 1.118, 15.721], [7.392, 8.249, 16.717], [8.562, 7.068, 16.62], [7.486, 1.225, 18.975], [0.83, 4.877, 20.507], [3.421, -0.175, 18.412], [0.354, 2.708, 18.447], [7.935, 4.102, 15.22], [8.088, 2.987, 18.935], [8.586, -0.162, 18.58], [8.123, 2.344, 14.536], [9.913, 7.463, 15.701], [1.356, 0.903, 12.857], [7.836, 5.413, 16.754], [6.308, 6.745, 18.763]]}, "run_times": ["melt and quench of 2 cells with the learned potential PET-MAD, 64 runs (170 atoms): 3,135 to 6,532 s each on 4 vCPUs (AMD EPYC).", "r²SCAN relaxation, 127 runs (170 atoms): 95 to 1,466 s each on 16 vCPUs (AMD EPYC, Intel Xeon).", "HSE06 single point, 4 runs (170 atoms): 606 to 835 s each on 16 vCPUs (AMD EPYC)."]}